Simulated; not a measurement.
{"formula": "Li2HfSe3", "space_group": "C2/m", "property": "relaxed structure and formation energy", "method": {"name": "r²SCAN", "program": "dft", "known_error": "On compounds other than oxides and halides in our tests, it missed measured formation enthalpies by 0.06 eV per atom and volumes by 1.6% on average. Its competing phases and elements may have used any of our builds. Put on one zero, their energies agreed within 0.13 meV per atom in nine of ten, but about one magnetic run in fifty ended in another state."}, "notes": ["A learned potential took the relaxation's first steps, and DFT finished it. No distortion of lower symmetry was looked for, except any that an order of spins or orbitals brings, so the crystal may be unstable against one.", "The values with spin–orbit coupling rest on a further run, with no atom moved. All the others leave it out.", "The hull is built from a list of measured and predicted phases of these elements, in the same method. Most of those were relaxed by a learned potential and then loosely by DFT, which in a few left the potential's cell as it was.", "In our tests the cohesive energies of 22 transition metals missed by 0.4 eV per atom on average, and a compound carries its elements' errors in proportion.", "A label such as Li1 counts that element's sites, in the structure's order.", "The formation energy is relative to bcc Li, hcp Hf and trigonal Se.", "Our list of phases has no other structure of this formula, so none was compared.", "The gap in r²SCAN is typically 20 to 30% too narrow, by our tests.", "With spin–orbit coupling a gap in r²SCAN is usually too narrow, so it needn't be nearer the real one than the gap without."], "values": {"formation_energy_eV_per_atom": -1.529, "energy_above_hull_meV_per_atom": 0, "cohesive_energy_eV_per_atom": 4.38, "band_gap_eV": 1.62, "gap_is_direct": false, "least_direct_gap_eV": 1.7, "density_g_per_cm3": 5.79, "volume_Å3_per_atom": 20.52, "magnetic_order": "none", "formation_energy_with_spin_orbit_eV_per_atom": -1.527, "band_gap_with_spin_orbit_eV": 1.47, "least_direct_gap_with_spin_orbit_eV": 1.69, "dimensions_of_bonding": 3, "is_polar": false, "nearest_neighbours_Å": {"Hf–Se": 2.67, "Li–Se": 2.69}, "neighbours": {"Li1": "6 Se (2 at 2.69 and 4 at 2.81 Å) [LiSe₆ octahedron, angles 87 to 93°]", "Li2": "6 Se (4 at 2.77 and 2 at 2.79 Å) [LiSe₆ octahedron]", "Li3": "6 Se (2 at 2.70 and 4 at 2.81 Å) [LiSe₆ octahedron, angles 87 to 94°]", "Hf": "6 Se (4 at 2.67 and 2 at 2.68 Å) [HfSe₆ octahedron]", "Se1": "2 Hf at 2.68 Å and 4 Li (1 at 2.69, 1 at 2.79 and 2 at 2.81 Å)", "Se2": "2 Hf at 2.67 Å and 4 Li (1 at 2.70, 1 at 2.77 and 2 at 2.81 Å)"}, "shortest_distances_of_other_pairs_Å": {"Li–Li": 3.84, "Li–Hf": 3.85, "Hf–Hf": 3.86}, "lowest_mixture_of_other_formulas": [{"formula": "HfSe2", "space_group": "P-3m1", "share_of_atoms": 0.5, "formation_energy_eV_per_atom": -1.554, "structure_is_from": "the Materials Project"}, {"formula": "Li2Se", "space_group": "Fm-3m", "share_of_atoms": 0.5, "formation_energy_eV_per_atom": -1.429, "structure_is_from": "the Materials Project"}], "energy_above_that_mixture_meV_per_atom": -37}, "structure": {"cell": {"a": 6.681, "b": 11.568, "c": 6.753, "beta": 109.34}, "sites": [["Li", "2a", 0, 0, 0], ["Li", "2d", 0, 0.5, 0.5], ["Li", "4g", 0, 0.332, 0], ["Hf", "4h", 0, 0.1668, 0.5], ["Se", "4i", 0.234, 0, 0.7434], ["Se", "8j", 0.2468, 0.173, 0.2597]], "relaxed_in": "r²SCAN", "before_relaxation": {"source": "a calculated one from the Alexandria database", "space_group": "C2/m", "cell": {"a": 6.691, "b": 11.584, "c": 6.774, "beta": 109.32}, "sites": [["Li", "2a", 0, 0, 0], ["Li", "2d", 0, 0.5, 0.5], ["Li", "4g", 0, 0.332, 0], ["Hf", "4h", 0, 0.1668, 0.5], ["Se", "4i", 0.2355, 0, 0.7441], ["Se", "8j", 0.2472, 0.1723, 0.2589]]}}, "notes_on_the_results": {"notes": ["Through their 6 Se, Li1 and Li3 each share edges with 8 Li and 4 Hf, and corners with 2 Li (Li–Se–Li 176°) and 4 Hf. Through its 6 Se, Li2 shares edges with 6 Li and 6 Hf, and corners with 6 Li (Li–Se–Li 176°). Through its 6 Se, Hf shares edges with 9 Li and 3 Hf, and corners with 6 Li.", "The relaxed crystal is itself among the listed phases, one from Alexandria.", "No moments survive from a start with parallel spins.", "The band gap is indirect, from Γ to the zone-boundary point k = (0, 1, 0). The least direct gap lies at the zone-boundary point k = (0, 1, 0). Here k is in the reciprocal axes of the conventional cell."]}, "run_times": {"relaxation_and_ground_state": ["The learned potential PET-MAD, first guess at the structure, which DFT may not use (12 atoms): 11 s on 4 vCPUs (AMD EPYC).", "r²SCAN single point, 3 runs (12 atoms): from 8 s (3×3×3 k-mesh) to 37 s (180 k-points) on 4 vCPUs (Intel Xeon), summing to 56 s.", "r²SCAN relaxation (12 atoms, 36 k-points, 5 steps): 19 s on 4 vCPUs (Intel Xeon).", "r²SCAN single point with band energies (12 atoms, 36 k-points, bands at 68 k-points): 7 s on 16 vCPUs (Intel Xeon).", "r²SCAN single point with band energies (12 atoms, 36 k-points, bands at 10 k-points): 11 s on 4 vCPUs (Intel Xeon).", "r²SCAN+SOC single point with band energies, 2 runs (12 atoms, 3×3×3 k-mesh): 14 s (with a search for the band edges over many further k-points) and 15 s (bands at 10 k-points) on 16 vCPUs (Intel Xeon).", "Together these used 16 vCPU-minutes."]}}